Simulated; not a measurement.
{"formula": "Y2Ni2Cu", "space_group": "C2/c", "property": "relaxed structure and formation energy", "method": {"name": "r²SCAN", "program": "dft", "known_error": "On alloys and other crystals with few anions or none in our tests, it missed measured formation enthalpies by 0.05 eV per atom and volumes by 1.5% on average. Its competing phases and elements may have used any of our builds. Put on one zero, their energies agreed within 0.13 meV per atom in nine of ten, but about one magnetic run in fifty ended in another state."}, "notes": ["A learned potential took the relaxation's first steps, and DFT finished it. No distortion of lower symmetry was looked for, except any that an order of spins or orbitals brings, so the crystal may be unstable against one.", "The hull is built from a list of measured and predicted phases of these elements, in the same method. Most of those were relaxed by a learned potential and then loosely by DFT, which in a few left the potential's cell as it was.", "In our tests the cohesive energies of 22 transition metals missed by 0.4 eV per atom on average, and a compound carries its elements' errors in proportion.", "The states at the Fermi level are averaged over about 0.1 eV.", "The formation energy is relative to hcp Y (ferromagnetic in r²SCAN, unlike the real metal; the moments lower that metal by about 40 meV per Y atom), ferromagnetic fcc Ni and fcc Cu."], "values": {"formation_energy_eV_per_atom": -0.322, "energy_above_hull_meV_per_atom": 17, "cohesive_energy_eV_per_atom": 4.61, "band_gap_eV": 0.0, "states_at_fermi_level_per_eV_per_atom": 0.69, "unenhanced_sommerfeld_coefficient_mJ_per_K2_per_mol_of_atoms": 1.63, "density_g_per_cm3": 6.7, "volume_Å3_per_atom": 17.79, "magnetic_order": "none", "dimensions_of_bonding": 3, "is_polar": false, "nearest_neighbours_Å": {"Ni–Ni": 2.43, "Ni–Cu": 2.5, "Y–Ni": 2.82}, "neighbours": {"Y": "6 Ni at 2.82 to 2.97 Å, 4 Cu (2 at 3.12, 1 at 3.17 and 1 at 3.19 Å) and 5 Y at 3.37 to 3.46 Å", "Ni": "2 Ni at 2.43 and 2.86 Å, 2 Cu at 2.50 and 2.51 Å and 6 Y at 2.82 to 2.97 Å", "Cu": "4 Ni (2 at 2.50 and 2 at 2.51 Å) and 8 Y (4 at 3.12, 2 at 3.17 and 2 at 3.19 Å) [distorted icosahedron]"}, "lowest_mixture_of_other_formulas": [{"formula": "Y3Ni3Cu", "space_group": "Cmcm", "share_of_atoms": 0.72, "formation_energy_eV_per_atom": -0.346, "structure_is_from": "Alexandria"}, {"formula": "YCu2", "space_group": "Imma", "share_of_atoms": 0.146, "formation_energy_eV_per_atom": -0.244, "structure_is_from": "the Materials Project"}, {"formula": "Y15Ni32", "space_group": "F-43m", "share_of_atoms": 0.134, "formation_energy_eV_per_atom": -0.371, "structure_is_from": "the Materials Project"}], "energy_above_that_mixture_meV_per_atom": 13}, "structure": {"cell": {"a": 9.168, "b": 5.268, "c": 7.613, "beta": 104.63}, "sites": [["Y", "8f", 0.1483, 0.1427, 0.1485], ["Ni", "8f", 0.1353, 0.3631, 0.5031], ["Cu", "4e", 0, 0.6482, 0.25]], "relaxed_in": "r²SCAN", "before_relaxation": {"source": "a calculated one from the Alexandria database", "space_group": "C2/c", "cell": {"a": 9.202, "b": 5.304, "c": 7.695, "beta": 104.34}, "sites": [["Y", "8f", 0.1489, 0.1406, 0.1491], ["Ni", "8f", 0.1349, 0.3641, 0.5026], ["Cu", "4e", 0, 0.6501, 0.25]]}}, "notes_on_the_results": {"notes": ["The crystal lies 17 meV per atom above another structure of this formula, one from Alexandria in space group Immm. That structure has a formation energy of −0.338 eV per atom and 17.7 Å³ per atom, and is listed with 5 atoms in its primitive cell. On its own mesh of k-points, that structure's gap is zero in r²SCAN.", "No lower state came from starting with parallel or opposed spins."]}, "run_times": {"relaxation_and_ground_state": ["The learned potential PET-OMat, first guess at the structure, which DFT may not use (10 atoms): 7 s on 4 vCPUs (AMD EPYC).", "r²SCAN single point, 2 runs (10 atoms): 11 s (200 k-points, light settings) and 14 s (64 k-points, spin-polarised) on 4 vCPUs (AMD EPYC).", "r²SCAN single point, 9 runs: from 8 s (10 atoms, 200 k-points, spin-polarised, light settings) to 24 s (20 atoms, 100 k-points, spin-polarised, light settings) on 16 vCPUs, summing to 2.1 min.", "r²SCAN relaxation (10 atoms, 240 k-points, 5 steps): 13 s on 16 vCPUs (AMD EPYC).", "r²SCAN single point with band energies (10 atoms, 240 k-points, bands at 356 k-points): 14 s on 16 vCPUs (AMD EPYC).", "Together these used 44 vCPU-minutes."]}}